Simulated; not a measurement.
{"formula": "C8H6CdClN3O3S", "space_group": "P2_1", "property": "Seebeck coefficient against doping and temperature", "of": {"carriers": "electrons"}, "method": {"name": "Boltzmann equation at a constant relaxation time, on HSE06's bands with spin–orbit coupling, as our own script fitted them to its levels and r²SCAN's", "program": "The DFT code and BoltzTraP2 26.3.1", "known_error": "In our only tests with gaps over 1 eV in r²SCAN, on three oxides and TiCoSb, whose gaps reach 2.2 eV, it fell short of all 14 measured coefficients, typically by a third."}, "notes": ["BoltzTraP2 interpolated the bands from 42 k-points that symmetry leaves distinct, and misses further points near the edges by about 2 meV.", "Each mass is that of one parabolic band with as many electrons and the same conductivity or Seebeck coefficient.", "The values without an axis are for grains of all orientations side by side. In so low a symmetry the axes are the conductivity's principal ones, which are found anew at each doping and temperature.", "While one sign of carrier conducts, the coefficient depends on how the relaxation time changes with energy, and not on its length. The second set of values has scattering in proportion to the density of states, which in doped crystals missed measurements by more, nearly always falling short, and sometimes had the wrong sign.", "The highest power factor is sought among the dopings of 10¹⁷ to 10²¹ per cm³ that give the coefficient the carriers' own sign, and leave the Fermi level within 0.5 eV of the gap.", "Doping only moves the Fermi level in the static crystal's bands, which is crude at 10²¹ per cm³. Phonon drag and polarons are left out, and whether the crystal can be so doped or so heated isn't calculated.", "The remaining notes are on the crystal's structure and ground state.", "The gap in r²SCAN+rVV10 is typically 20 to 30% too narrow, by our tests."], "caution": "Some of these results are doubtful; see the notes after them.", "values": {"net_doping_per_cm3": [1e+18, 1e+19, 1e+20, 1e+21], "seebeck_coefficient_microvolt_per_K": {"300 K": [-762, -563, -364, -159], "600 K": [-783, -585, -386, -180], "900 K": [-788, -589, -390, -183]}, "seebeck_coefficient_with_scattering_by_density_of_states_microvolt_per_K": {"300 K": [-791, -593, -394, -191], "600 K": [-807, -608, -409, -202], "900 K": [-804, -605, -406, -198]}, "seebeck_coefficient_by_axis_microvolt_per_K": {"best conducting": {"300 K": [-782, -583, -384, -174], "600 K": [-792, -593, -394, -186], "900 K": [-791, -593, -393, -185]}, "second": {"300 K": [-716, -517, -318, -116], "600 K": [-759, -560, -362, -161], "900 K": [-777, -578, -380, -177]}, "third": {"300 K": [-713, -514, -314, -102], "600 K": [-743, -544, -345, -139], "900 K": [-761, -563, -364, -159]}}, "conductivity_over_relaxation_time_1e18_per_ohm_m_s": {"300 K": [0.0018, 0.018, 0.18, 1.7], "600 K": [0.0015, 0.015, 0.15, 1.4], "900 K": [0.0013, 0.013, 0.13, 1.2]}, "conductivity_over_relaxation_time_by_axis_1e18_per_ohm_m_s": {"best conducting": {"300 K": [0.0038, 0.038, 0.38, 3.9], "600 K": [0.0035, 0.035, 0.35, 3.5], "900 K": [0.0031, 0.031, 0.31, 2.9]}, "second": {"300 K": [0.0011, 0.011, 0.1, 0.82], "600 K": [0.00067, 0.0067, 0.066, 0.58], "900 K": [0.00052, 0.0052, 0.051, 0.46]}, "third": {"300 K": [0.00053, 0.0053, 0.052, 0.4], "600 K": [0.00031, 0.0031, 0.03, 0.25], "900 K": [0.00022, 0.0022, 0.022, 0.19]}}, "fermi_level_above_the_conduction_band_bottom_eV": {"300 K": [-0.18, -0.12, -0.06, 0.01], "600 K": [-0.4, -0.28, -0.16, -0.03], "900 K": [-0.62, -0.44, -0.26, -0.07]}, "conductivity_mass_in_electron_masses": {"300 K": [16, 16, 16, 17], "600 K": [19, 19, 19, 20], "900 K": [22, 22, 22, 24]}, "seebeck_mass_in_electron_masses": {"300 K": [8.0, 8.0, 7.9, 6.7], "600 K": [4.7, 4.7, 4.7, 4.0], "900 K": [3.3, 3.2, 3.2, 2.8]}, "highest_power_factor_over_relaxation_time_1e10_W_per_m_K2_s": {"300 K": 4.5, "600 K": 4.7, "900 K": 4.0}, "doping_at_that_power_factor_per_cm3": {"300 K": 7e+20, "600 K": 8e+20, "900 K": 8e+20}, "seebeck_coefficient_at_that_power_factor_microvolt_per_K": {"300 K": -191, "600 K": -198, "900 K": -201}, "gap_of_these_bands_eV": 5.27}, "structure": {"cell": {"a": 6.55, "b": 7.757, "c": 10.353, "beta": 99.32}, "sites": [["Cd", "2a", 0.0141, 0.0004, 0.4935], ["C", "2a", 0.0299, 0.7918, 0.9763], ["C", "2a", 0.0219, 0.247, 0.903], ["C", "2a", 0.12, 0.2872, 0.1352], ["C", "2a", 0.2216, 0.1964, 0.8919], ["C", "2a", 0.3192, 0.2371, 0.1228], ["C", "2a", 0.3714, 0.1898, 0.0029], ["C", "2a", 0.3964, 0.6041, 0.7204], ["C", "2a", 0.4344, 0.8801, 0.7006], ["O", "2a", 0.1212, 0.6124, 0.3226], ["O", "2a", 0.1305, 0.926, 0.3008], ["O", "2a", 0.3654, 0.7471, 0.1996], ["N", "2a", 0.2447, 0.6598, 0.6324], ["N", "2a", 0.2676, 0.834, 0.6203], ["N", "2a", 0.4815, 0.2391, 0.2333], ["H", "2a", 0.0849, 0.3222, 0.2303], ["H", "2a", 0.1864, 0.8317, 0.97], ["H", "2a", 0.2605, 0.1658, 0.7968], ["H", "2a", 0.4281, 0.4719, 0.7501], ["H", "2a", 0.4983, 1.0087, 0.7141], ["H", "2a", 0.4717, 0.6528, 0.0049], ["S", "2a", 0.1647, 0.7585, 0.2416], ["Cl", "2a", 0.2594, 0.2591, 0.5162]], "relaxed_in": "r²SCAN+rVV10", "starting_structure": "a measured one from the Crystallography Open Database"}, "ground_state": {"method": "r²SCAN+rVV10", "program": "dft", "energy_above_hull_meV_per_atom": 251, "magnetic_order": "none"}, "notes_on_the_results": {"notes": ["The electrons are so heavy that they may hop rather than move in bands, which the calculation assumes.", "The bands are r²SCAN's, corrected by a fit to HSE06's own levels at 48 k-points. Near the edges the fit misses a point that is left out of it by about 12 meV, on average.", "The bands have a gap of 5.27 eV, against a gap of 4.33 eV in r²SCAN with spin–orbit coupling.", "Within 0.3 eV of their bottom, the conduction bands have minima at the zone-boundary point k = (0, 0, 0.5) (one valley) and at the zone-boundary point k = (0, 0.5, 0.5) (one valley, 0.06 eV higher). Here k is in the reciprocal axes of the conventional cell. Near the valence band's top the fit misses one of HSE06's own levels by 36 meV. Valleys with a barrier of under 15 meV between them count as one."]}, "run_times": {"this_property": ["r²SCAN single point, 2 runs (46 atoms): 13 s (24 k-points) and 26 s (90 k-points) on 16 vCPUs (AMD EPYC).", "r²SCAN single point with band energies, 2 runs (46 atoms, 24 k-points): 31 s (bands at 55 k-points) and 36 s (bands at 31 k-points) on 16 vCPUs (AMD EPYC).", "r²SCAN+SOC single point with band energies, 4 runs (46 atoms, 24 k-points): from 64 s (bands at 6 k-points) to 2.7 min (bands at 32 k-points) on 16 vCPUs (Intel Xeon), summing to 6.7 min.", "Gaussian-process model of a hybrid's correction to the bands, 4 runs: 3 to 5 s each on 4 vCPUs (Intel Xeon), summing to 15 s.", "HSE06+SOC single point with band energies, 7 runs (46 atoms, 12 k-points, bands at 6 k-points, light settings): 4.3 to 7.3 min each on 32 vCPUs (Intel Xeon), summing to 41 min.", "BoltzTraP2, band interpolation and Boltzmann transport (46 atoms, 40 bands, 42 irreducible k-points): 10 s on 4 vCPUs (Intel Xeon).", "BoltzTraP2, band interpolation and search for valleys (46 atoms, 40 bands, 42 irreducible k-points): 3 s on 4 vCPUs (Intel Xeon).", "Together these used 24 vCPU-hours."]}}